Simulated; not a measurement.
{"formula": "La2Ir2Sn", "space_group": "C2/c", "property": "Mössbauer parameters", "of": {"nucleus": "193Ir"}, "method": {"name": "r²SCAN", "program": "dft", "known_error": "These runs use's own PAW data, which differ from the ground state's."}, "notes": ["Spin–orbit coupling is left out, which can move the gradients at and beside Ir and Sn. In our tests it moved some heavy elements' by next to nothing, and Bi's in Bi₂Se₃ by over half."], "values": {"sites": {"Ir": {"isomer_shift_mm_per_s": 1.35, "quadrupole_splitting_mm_per_s": 4.86, "Vzz_1e21_V_per_m2": 29.2, "asymmetry": 0.71, "Vzz_axis": "at 89° to its shortest bond (to Ir)"}}}, "structure": {"cell": {"a": 10.239, "b": 5.781, "c": 8.26, "beta": 103.8}, "sites": [["La", "8f", 0.1462, 0.1606, 0.1476], ["Ir", "8f", 0.1409, 0.3649, 0.495], ["Sn", "4e", 0, 0.6516, 0.25]], "relaxed_in": "r²SCAN", "starting_structure": "a calculated one from the Open Quantum Materials Database"}, "ground_state": {"method": "r²SCAN", "program": "dft", "energy_above_hull_meV_per_atom": 0, "magnetic_order": "none"}, "notes_on_the_results": {"notes": ["The parameters are for atoms at rest. Velocities are for the γ ray of 73 keV. The splitting has the sign of eQVzz, for the ground level's tabulated quadrupole moment Q of +751 mb (Stone, IAEA, INDC(NDS)-0833, 2021).", "By Löwdin's projections in the DFT code, Ir's d orbitals hold 8.10 electrons, and dxy + dx²−y² − (dxz + dyz)/2 − dz² is −0.19, with z along the axis of Vzz. These counts move charge from anions to cations, so they compare only between sites with like neighbours, and to about 0.03 electron. A positive imbalance makes Vzz more positive, but uneven p orbitals, which aren't counted, often outweigh it.", "The isomer shift is against Ir metal, from the density at the nucleus by a straight line that is fitted to the measured shifts of 7 sites. So few sites make the known error itself unsure, and five of them are complex ions, which we calculated in salts of our own choice."]}, "run_times": {"this_property": ["r²SCAN single point with electric field gradients (10 atoms, 1,600 k-points): 53 s on 16 vCPUs (Intel Xeon).", "r²SCAN single point with electric field gradients on a coarser k-mesh as a check (10 atoms, 810 k-points): 3.6 min on 4 vCPUs (Intel Xeon).", "r²SCAN single point (10 atoms, 405 k-points): 24 s on 16 vCPUs (AMD EPYC).", "Together these used 35 vCPU-minutes."]}}